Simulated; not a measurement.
{"formula": "Na3Mn2SbO6", "space_group": "C2/m", "property": "relaxed structure and formation energy", "method": {"name": "r²SCAN+U (U = 1.7 eV on Mn)", "program": "dft", "known_error": "On oxides and halides with a U in our tests, it missed measured formation enthalpies by 0.03 eV per atom and volumes by 1% on average. Its competing phases and elements may have used any of our builds. Put on one zero, their energies agreed within 0.13 meV per atom in nine of ten, but about one magnetic run in fifty ended in another state."}, "notes": ["A learned potential took the relaxation's first steps, and DFT finished it. No distortion of lower symmetry was looked for, except any that an order of spins or orbitals brings, so the crystal may be unstable against one.", "The values with spin–orbit coupling rest on a further run, with no atom moved and the spins started along c. All the others leave it out.", "The hull is built from a list of measured and predicted phases of these elements, in the same method. Most of those were relaxed by a learned potential and then loosely by DFT, which in a few left the potential's cell as it was.", "The energies of the metals with a U, and of O₂, F₂ and Cl₂, each have a shift that is fitted to measured formation enthalpies.", "A label such as Na1 counts that element's sites, in the structure's order.", "The formation energy is relative to bcc Na, Mn's fitted energy, rhombohedral Sb and O₂'s fitted energy.", "Our list of phases has no other structure of this formula, so none was compared.", "In our tests on oxides of divalent Mn or Ni, the gap in r²SCAN with a U was mostly too narrow, by up to 1.8 eV.", "r²SCAN+U can choose the wrong magnetic order, or give one to a crystal that really has none."], "values": {"formation_energy_eV_per_atom": -1.967, "energy_above_hull_meV_per_atom": 0, "band_gap_eV": 1.81, "gap_is_direct": true, "least_direct_gap_eV": 1.81, "density_g_per_cm3": 4.69, "volume_Å3_per_atom": 11.7, "magnetic_order": "antiferromagnetic", "kind_of_order_is_decided_in_this_method": true, "net_moment_μB_per_formula_unit": 0.0, "formation_energy_with_spin_orbit_eV_per_atom": -1.963, "band_gap_with_spin_orbit_eV": 1.81, "dimensions_of_bonding": 3, "is_polar": false, "nearest_neighbours_Å": {"Sb–O": 2.01, "Mn–O": 2.21, "Na–O": 2.35}, "neighbours": {"Na1": "6 O (4 at 2.35 and 2 at 2.55 Å) [NaO₆ octahedron, angles 76 to 104°]", "Na2": "6 O (2 at 2.36, 2 at 2.39 and 2 at 2.49 Å) [NaO₆ octahedron, angles 75 to 100°]", "Mn": "6 O (2 at 2.21, 2 at 2.22 and 2 at 2.23 Å) [MnO₆ octahedron, angles 78 to 97°]", "Sb": "6 O (2 at 2.01 and 4 at 2.02 Å) [SbO₆ octahedron]", "O1": "1 Sb at 2.01 Å, 2 Mn at 2.21 Å and 3 Na (2 at 2.39 and 1 at 2.55 Å)", "O2": "1 Sb at 2.02 Å, 2 Mn at 2.22 and 2.23 Å and 3 Na (1 at 2.35, 1 at 2.36 and 1 at 2.49 Å)"}, "shortest_distances_of_other_pairs_Å": {"Na–Na": 3.12, "Mn–Mn": 3.16, "Mn–Sb": 3.17, "Na–Mn": 3.24, "Na–Sb": 3.25}, "lowest_mixture_of_other_formulas": [{"formula": "NaMnO2", "space_group": "Pmmn", "share_of_atoms": 0.667, "formation_energy_eV_per_atom": -2.05, "structure_is_from": "the Materials Project"}, {"formula": "Na2Sb4O7", "space_group": "C2/c", "share_of_atoms": 0.167, "formation_energy_eV_per_atom": -1.649, "structure_is_from": "the Materials Project"}, {"formula": "Na3SbO4", "space_group": "P2/c", "share_of_atoms": 0.154, "formation_energy_eV_per_atom": -1.903, "structure_is_from": "the Materials Project"}, {"formula": "Sb", "share_of_atoms": 0.013}], "energy_above_that_mixture_meV_per_atom": -32}, "measured": ["Measured at 298 K: a = 5.490 Å, b = 9.484 Å, c = 5.711 Å and β = 108.99° (Yadav et al., Dalton Transactions, 2019; COD 7700060). The relaxed volume is 0.1% smaller. In the measured cell, the relaxed fractional coordinates put every atom within 0.06 Å of its measured place.", "Measured: volume 11.72 Å³/atom (298 K, diffraction)."], "structure": {"cell": {"a": 5.502, "b": 9.498, "c": 5.689, "beta": 109.13}, "sites": [["Na", "2a", 0, 0, 0], ["Na", "4g", 0, 0.3285, 0], ["Mn", "4h", 0, 0.1663, 0.5], ["Sb", "2d", 0, 0.5, 0.5], ["O", "4i", 0.2651, 0, 0.7063], ["O", "8j", 0.2224, 0.3471, 0.7102]], "relaxed_in": "r²SCAN+U (U = 1.7 eV on Mn)", "before_relaxation": {"source": "a measured one from the Crystallography Open Database", "space_group": "C2/m", "cell": {"a": 5.49, "b": 9.484, "c": 5.711, "beta": 108.99}, "sites": [["Na", "2a", 0, 0, 0], ["Na", "4g", 0, 0.3328, 0], ["Mn", "4h", 0, 0.1664, 0.5], ["Sb", "2d", 0, 0.5, 0.5], ["O", "4i", 0.2579, 0, 0.6961], ["O", "8j", 0.2127, 0.3443, 0.7094]]}}, "notes_on_the_results": {"notes": ["Through its 6 O, each Na shares edges with 6 Na, 4 Mn and 2 Sb, and corners with 4 Mn and 2 Sb. Through its 6 O, Mn shares edges with 6 Na, 3 Mn and 3 Sb, and corners with 6 Na. Through its 6 O, Sb shares edges with 6 Na and 6 Mn, and corners with 6 Na.", "The relaxed crystal is itself among the listed phases, one from the Materials Project, and the Materials Project or the COD lists a sample in its space group.", "Occupations of the d shells' natural orbitals, out of 1 for each spin, with U = 1.7 eV on Mn: Mn, majority 1.00 × 3, 0.99 × 2 and minority 0.10, 0.09, 0.03 × 3.", "The band gap is direct, at Γ."]}, "run_times": {"relaxation_and_ground_state": ["r²SCAN+U single point, 10 runs (spin-polarised): from 7 s (12 atoms, 64 k-points, light settings) to 23 s (24 atoms, 32 k-points, light settings) on 4 vCPUs (AMD EPYC), summing to 2.0 min.", "r²SCAN+U single point, 6 runs (spin-polarised): from 7 s (24 atoms, 32 k-points, light settings) to 15 s (12 atoms, 256 k-points) on 16 vCPUs (AMD EPYC), summing to 60 s.", "r²SCAN+U relaxation, 2 runs (12 atoms, spin-polarised): 6 s (4×4×4 k-mesh, 6 steps) and 27 s (256 k-points, 5 steps) on 16 vCPUs (AMD EPYC).", "r²SCAN+U single point with band energies, 2 runs (12 atoms, 256 k-points, spin-polarised): 15 s (bands at 16 k-points) and 28 s (bands at 151 k-points) on 16 vCPUs (AMD EPYC).", "r²SCAN+U single point with band energies (12 atoms, 45 k-points, bands at 12 k-points, spin-polarised): 13 s on 4 vCPUs (AMD EPYC).", "r²SCAN+U+SOC single point with band energies (12 atoms, 45 k-points, bands at 12 k-points): 31 s on 16 vCPUs (AMD EPYC).", "Together these used 53 vCPU-minutes."]}}